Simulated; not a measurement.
{"formula": "Mg2Ni3Ga4", "space_group": "Fmmm", "property": "orbital make-up of the electronic states", "method": {"name": "r²SCAN, with Löwdin's projections of the states", "program": "our DFT code", "known_error": "In our tests on 61 crystals, our DFT code and VASP agreed within 0.05 eV on a centre and 1 point on a share nine times in ten, but another choice of orbitals often changes a share by 10 to 60% of itself, and typically moves a centre by 0.1 eV, or by 0.3 for an early metal's d and 0.7 for a metal's p."}, "notes": ["Our DFT code projects the states on free atoms' orbitals, made orthogonal by Löwdin's method, and our own script averages over energy, so counts and shares are approximate.", "A shell's centre is the mean energy of the middle 80% of its filled states, over all its element's atoms, and its marks are the means around their 10% and 90% points. Its count includes its share of the bonds, so a formally empty shell has one too.", "Energies are from the Fermi level, and states are counted down to −12 eV, or −17 for Ga 4s and Ga 4p. A shell may have gaps between its marks, so its centre is a mean and needn't be a level. Weight in a distant band can pull a mark far out, and the centre too.", "Densities of states are of both spins, and are converged to about 5%, except beside narrow peaks and in dips. Those at the Fermi level are averaged over about 0.1 eV, so beside a steep edge they take in its tail.", "The rest of the states lies in shells that aren't named, such as most elements' outer s, or in no orbital, as between the atoms. Most metals' empty p shells aren't projected on, so their neighbours' counts and shares take in part of that weight."], "caution": "The crystal's structure or ground state is in some doubt; see the notes after the results.", "values": {"filled_shells": {"Ni 3d": {"electrons_per_atom": 8.9, "centre_eV": -1.97, "lower_mark_eV": -3.5, "upper_mark_eV": -0.8}, "Ga 4s": {"electrons_per_atom": 1.2, "centre_eV": -6.62, "lower_mark_eV": -10.0, "upper_mark_eV": -1.9}, "Ga 4p": {"electrons_per_atom": 2.5, "centre_eV": -3.8, "lower_mark_eV": -8.2, "upper_mark_eV": -0.7}}, "states_at_the_fermi_level_per_eV_per_atom": 0.51, "mean_states_per_eV_per_atom_in_ranges_from_the_fermi_level": {"−1.5 to 0 eV": 0.91, "−0.3 to 0 eV": 0.49, "0 to 0.3 eV": 0.41, "0 to 1.5 eV": 0.31}, "shares_at_the_fermi_level_percent": {"Ni 3d": 47, "Ga 4p": 37, "Ga 4s": 6, "the rest": 10}, "states_at_the_fermi_level_per_eV_per_atom_of_its_element": {"Ni 3d": 0.72, "Ga 4s": 0.07, "Ga 4p": 0.42}}, "structure": {"cell": {"a": 5.132, "b": 8.508, "c": 12.097}, "sites": [["Mg", "8i", 0, 0, 0.3846], ["Ni", "4a", 0, 0, 0], ["Ni", "8e", 0.25, 0.25, 0], ["Ga", "16m", 0, 0.1671, 0.1609]], "relaxed_in": "r²SCAN", "starting_structure": "a calculated one from the Alexandria database"}, "ground_state": {"method": "r²SCAN", "program": "our DFT code", "energy_above_hull_meV_per_atom": 84, "magnetic_order": "ferromagnetic", "kind_of_order_is_decided_in_this_method": false}, "notes_on_the_results": {"notes": ["Within 1.5 eV of the Fermi level the density of states, per eV and atom and averaged over about 0.1 eV, is highest (1.79) at −1.15 eV. It stays above half of that from −2.93 to −0.78 eV, which reaches beyond those 1.5 eV. Within 1.5 eV of the Fermi level it is lowest (0.25) at +0.80 eV.", "The remaining notes are on the crystal's structure and ground state.", "The magnetic order is undecided, since the lowest states are too close to rank with confidence. DFT often gives a metal weak moments that the real one lacks, so this one's may not be real."]}, "run_times": {"this_property": ["Our DFT code, r²SCAN single point with density of states (9 atoms, 9×9×9 k-mesh, 16×16×16 k-mesh for the density of states, spin-polarised): 1.9 min on 16 vCPUs (AMD EPYC)."]}}